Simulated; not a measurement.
{"formula": "Mg2GaSbN4", "space_group": "Pmn2_1", "property": "Raman spectrum", "method": {"name": "harmonic modes at Γ, from force constants, Born charges and Raman tensors by perturbation theory in r²SCAN, with Placzek's formula for a powder's areas at 532 nm and 300 K, off resonance", "program": "The DFT code, with our own scripts for the modes, their symmetries and their areas", "known_error": "In our tests on 40 insulators, half of 110 measured Raman lines were met within 1.4%, and nine in ten within 7%; the line of largest area was the one that is measured strongest in 8 of 10 crystals (whose spectra we took from memory), and no efficiency was set against a measured one."}, "notes": ["Strongest means of largest area. Widths aren't calculated, and a narrow line may stand taller.", "Only a few kinds of bond are examined in naming a mode's motion, so it may also stretch others.", "Stability away from Γ wasn't calculated.", "The values leave out spin–orbit coupling.", "The remaining notes are on the crystal's structure and ground state.", "The gap in r²SCAN is typically 20 to 30% too narrow, by our tests."], "caution": "Some of these results are doubtful; see the notes after them.", "structure": {"cell": {"a": 6.55, "b": 5.872, "c": 5.34}, "sites": [["Mg", "4b", 0.2497, 0.1658, 0], ["Ga", "2a", 0, 0.3377, 0.4949], ["Sb", "2a", 0, 0.6579, 0.9945], ["N", "2a", 0, 0.3436, 0.1298], ["N", "2a", 0, 0.6499, 0.6212], ["N", "4b", 0.2482, 0.1757, 0.6063]], "relaxed_in": "r²SCAN", "starting_structure": "a calculated one from the Alexandria database"}, "values": {"lines_allowed_by_symmetry": 45, "strongest_line_cm-1": 656, "strongest_line_percent_of_area": 25, "strongest_line_efficiency_1e-9_per_cm_per_sr": 280, "total_efficiency_1e-9_per_cm_per_sr": 1100, "lines": [{"frequency_cm-1": 109, "symmetry": "A2", "area_percent_of_strongest": 15, "kinetic_energy_and_motion": "Sb 56%, Ga 33%"}, {"frequency_cm-1": 139, "symmetry": "A1", "area_percent_of_strongest": 4, "kinetic_energy_and_motion": "Sb 77%"}, {"frequency_cm-1": 148, "symmetry": "B2", "area_percent_of_strongest": "<1", "kinetic_energy_and_motion": "Sb 65%, Ga 25%"}, {"frequency_cm-1": 166, "symmetry": "A1", "area_percent_of_strongest": 3, "kinetic_energy_and_motion": "Ga 79%"}, {"frequency_cm-1": 183, "symmetry": "A2", "area_percent_of_strongest": 3, "kinetic_energy_and_motion": "Mg 67%, N 32%"}, {"frequency_cm-1": 203, "symmetry": "B2", "area_percent_of_strongest": 2, "kinetic_energy_and_motion": "Ga 54%, Sb 19%, Mg 17%"}, {"frequency_cm-1": 216, "symmetry": "B2", "area_percent_of_strongest": "<1", "kinetic_energy_and_motion": "Ga 58%, Sb 35%"}, {"frequency_cm-1": 219, "symmetry": "B1", "area_percent_of_strongest": 2, "kinetic_energy_and_motion": "Mg 53%, N 22%, Sb 17%"}, {"frequency_cm-1": 235, "symmetry": "A1", "area_percent_of_strongest": 1, "kinetic_energy_and_motion": "Ga 55%, Sb 37%"}, {"frequency_cm-1": 239, "symmetry": "B1", "area_percent_of_strongest": "<1", "kinetic_energy_and_motion": "Ga 41%, Mg 30%, Sb 18%"}, {"frequency_cm-1": 240, "symmetry": "A2", "area_percent_of_strongest": "<1", "kinetic_energy_and_motion": "Mg 75%, N 18%"}, {"frequency_cm-1": 245, "symmetry": "A2", "area_percent_of_strongest": "<1", "kinetic_energy_and_motion": "Ga 52%, Sb 30%"}, {"frequency_cm-1": 276, "symmetry": "A1", "area_percent_of_strongest": 1, "kinetic_energy_and_motion": "Mg 61%"}, {"frequency_cm-1": 297, "symmetry": "B1", "area_percent_of_strongest": 1, "kinetic_energy_and_motion": "Mg 57%, Ga 18%"}, {"frequency_cm-1": 321, "symmetry": "B1", "area_percent_of_strongest": "<1", "kinetic_energy_and_motion": "Mg 87%"}, {"frequency_cm-1": 321, "symmetry": "A2", "area_percent_of_strongest": 1, "kinetic_energy_and_motion": "Mg 86%"}, {"frequency_cm-1": 349, "symmetry": "B2", "area_percent_of_strongest": "<1", "kinetic_energy_and_motion": "Mg 67%"}, {"frequency_cm-1": 365, "symmetry": "B2", "area_percent_of_strongest": "<1", "kinetic_energy_and_motion": "Mg 84%"}, {"frequency_cm-1": 369, "symmetry": "A1", "area_percent_of_strongest": 26, "kinetic_energy_and_motion": "Mg 71%"}, {"frequency_cm-1": 377, "symmetry": "B2", "area_percent_of_strongest": "<1", "kinetic_energy_and_motion": "Mg 72%"}, {"frequency_cm-1": 377, "symmetry": "A1", "area_percent_of_strongest": 2, "kinetic_energy_and_motion": "Mg 88%"}, {"frequency_cm-1": 471, "symmetry": "B1", "area_percent_of_strongest": "<1", "kinetic_energy_and_motion": "N 96%"}, {"frequency_cm-1": 475, "symmetry": "A1", "area_percent_of_strongest": 6, "kinetic_energy_and_motion": "N 71%, Mg 26%"}, {"frequency_cm-1": 477, "symmetry": "A2", "area_percent_of_strongest": 2, "kinetic_energy_and_motion": "N 80%, Mg 18%"}, {"frequency_cm-1": 492, "symmetry": "B2", "area_percent_of_strongest": "<1", "kinetic_energy_and_motion": "N 81%, Mg 16%"}, {"frequency_cm-1": 509, "symmetry": "A2", "area_percent_of_strongest": 8, "kinetic_energy_and_motion": "N 70%, Mg 30%"}, {"frequency_cm-1": 513, "symmetry": "A2", "area_percent_of_strongest": 9, "kinetic_energy_and_motion": "N 89%; stretches Ga–N"}, {"frequency_cm-1": 515, "symmetry": "B1", "area_percent_of_strongest": 3, "kinetic_energy_and_motion": "N 69%, Mg 30%"}, {"frequency_cm-1": 536, "symmetry": "B1", "area_percent_of_strongest": 3, "kinetic_energy_and_motion": "N 90%; stretches Ga–N"}, {"frequency_cm-1": 538, "symmetry": "A1", "area_percent_of_strongest": 9, "kinetic_energy_and_motion": "N 82%; stretches Ga–N"}, {"frequency_cm-1": 547, "symmetry": "B2", "area_percent_of_strongest": 3, "kinetic_energy_and_motion": "N 85%; stretches Ga–N"}, {"frequency_cm-1": 563, "symmetry": "B1", "area_percent_of_strongest": 3, "kinetic_energy_and_motion": "N 85%"}, {"frequency_cm-1": 570, "symmetry": "B2", "area_percent_of_strongest": 1, "kinetic_energy_and_motion": "N 86%"}, {"frequency_cm-1": 576, "symmetry": "A1", "area_percent_of_strongest": 7, "kinetic_energy_and_motion": "N 90%; stretches Ga–N"}, {"frequency_cm-1": 592, "symmetry": "A2", "area_percent_of_strongest": "<1", "kinetic_energy_and_motion": "N 88%"}, {"frequency_cm-1": 602, "symmetry": "B2", "area_percent_of_strongest": 3, "kinetic_energy_and_motion": "N 93%; stretches Ga–N"}, {"frequency_cm-1": 609, "symmetry": "A1", "area_percent_of_strongest": 4, "kinetic_energy_and_motion": "N 95%; stretches Ga–N"}, {"frequency_cm-1": 620, "symmetry": "B1", "area_percent_of_strongest": 4, "kinetic_energy_and_motion": "N 91%; stretches Sb–N"}, {"frequency_cm-1": 625, "symmetry": "A2", "area_percent_of_strongest": 26, "kinetic_energy_and_motion": "N 91%; stretches Sb–N"}, {"frequency_cm-1": 656, "symmetry": "A1", "area_percent_of_strongest": 100, "kinetic_energy_and_motion": "N 94%; stretches Sb–N"}, {"frequency_cm-1": 670, "symmetry": "A1", "area_percent_of_strongest": 50, "kinetic_energy_and_motion": "N 96%; stretches Sb–N"}, {"frequency_cm-1": 672, "symmetry": "B2", "area_percent_of_strongest": 16, "kinetic_energy_and_motion": "N 94%; stretches Sb–N"}, {"frequency_cm-1": 697, "symmetry": "B2", "area_percent_of_strongest": 24, "kinetic_energy_and_motion": "N 93%; stretches Sb–N"}, {"frequency_cm-1": 699, "symmetry": "A1", "area_percent_of_strongest": 55, "kinetic_energy_and_motion": "N 97%; stretches Sb–N"}, {"frequency_cm-1": 710, "symmetry": "B2", "area_percent_of_strongest": 4, "kinetic_energy_and_motion": "N 96%; stretches Sb–N"}], "optical_modes_by_where_symmetry_allows_them": {"Raman": "10A2", "Raman and infrared": "13A1 + 9B1 + 13B2"}, "mean_electronic_permittivity": 5.14}, "ground_state": {"method": "r²SCAN", "program": "dft", "energy_above_hull_meV_per_atom": 3, "magnetic_order": "none"}, "notes_on_the_results": {"notes": ["In the vibration at 656 cm⁻¹, with the largest move of an atom taken as 0.1 Å, the first-order changes of length include −0.04 to +0.05 Å for Ga–N (1.95 to 1.98 Å long, and changing most at 1.95), −0.06 to +0.11 Å for Sb–N (1.98 to 2.01 Å long, and changing most at 2.01) and −0.04 to +0.01 Å for Mg–N (2.06 to 2.10 Å long, and changing most at 2.08).", "With a least direct gap of only 1.86 eV in r²SCAN, the Raman strengths are rough, and in our test a gap of 1.2 eV gave ZnO the wrong strongest line. They grow fast as a gap narrows, so any error in the gap shows in them, and a laser of 2.33 eV that is near the real gap, or above it, gives other strengths, by resonance.", "Polar modes are given at their transverse frequencies, with only the Raman area that is scattered within about 15 cm⁻¹ of those. Their longitudinal and oblique waves scatter at other frequencies, up to 762 cm⁻¹, and are left out of the lines, the total and the shares."]}, "run_times": {"this_property": ["r²SCAN DFPT Γ-point phonons, permittivity and Born charges with their ground state (16 atoms, 72 k-points, 336-point k-mesh for the density and further k-points of its own for the field's response): 1.8 min on 16 vCPUs (AMD EPYC).", "r²SCAN DFPT Raman tensors and χ⁽²⁾ with their ground state (16 atoms, 80 k-points, 294-point k-mesh for the density and further k-points of its own for the field's response): 7.4 min on 16 vCPUs (AMD EPYC).", "Together these used 2.5 vCPU-hours."]}}